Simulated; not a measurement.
{"step": "RuOF4* → RuF4* + O*", "covered_by": "H*, 12 in the cell, or 11.8 a nm²", "face": "Ru(0001)", "about": "Part of a network of reactions for the thermal atomic layer deposition of Ru on itself. The slab was cut from the crystal at rev-vdW-DF2's lattice (a = 2.711, c = 4.276 Å), and is 6.4 Å thick, with its lowest 50% of atoms held. In rev-vdW-DF2's tests of this slab with Cl, CO and an adatom, a finer k-mesh than the energies' moved an energy of adsorption by up to 0.01 eV (0.5%), a wider cell (where the site was the same) by 0.01 eV (0.6%), and more held layers by 0.07 eV (3.3%), where the percentages are of those energies' mean size.", "method": "Plane-wave PAW DFT in our DFT code. rev-vdW-DF2 made the structures and vibrations, from starts that learned potentials proposed, and r²SCAN+rVV10, optB88-vdW and RPBE are single points on those structures. optB88-vdW is close kin to rev-vdW-DF2, so their agreement shows little. RPBE has no dispersion, so it binds large fragments too weakly, to the slab and to each other. A star marks what is adsorbed. Energies are electronic, with no zero-point energy unless they say so. PET-MAD ran with D3 dispersion. The slab is Ru64, with its lowest 32 atoms held, in a cell of 1.02 nm² by 22.5 Å, with a dipole correction. Its k-mesh is 2×2 shifted for structures and 3×3 shifted for energies, which are extrapolated from a Gaussian smearing of 0.2 eV. Each energy had a search for lower electronic states. rev-vdW-DF2's also tested for a magnet, and the other methods have spin only where it found one. In a bond or a structure the slab's atoms are marked (s) and the layer's (l), and z is from the slab's highest atom under the layer alone. Atoms count as bonded within 1.22 times the sum of their covalent radii plus 0.1 Å, and hollows of different stacking aren't told apart. Wavenumbers are with the slab held still, so by the reduced mass the stretch of a bond to one of its atoms is too low, by up to about half where that atom is much the lighter. The layer is held still too, so the stretch of a heavy atom's bond to one of its light atoms can be several times too low. The layer's copies are spectators, and whatever the equation names is added to them. Every structure has that same count, which stay whole on the slab but are arranged anew, and its energy is taken against the layer alone, as its own search arranged it, which needn't be the lowest way. What is added can squeeze the spectators into the rest of a small cell, which can cost more than on a wide face at this coverage. Only a metal atom that is added, bare or in a complex, may bond to spectators, and not if one of its ligands is their like. Any other bond to one counts as another species, and so as another step. Whether such a layer would form, or last at a process's temperature, isn't tested here. Each reactant and product is at its lowest found, in a cell of its own with the whole layer. But RuOF4* was sought by landing the free molecule, so a lower form may lie behind a barrier. A path may pass through such a form, and the values still count from the given one.", "the_layer_alone_in_rev-vdW-DF2": {"copies_by_their_bonds": {"H to 3 Ru": 12}}, "search": "The learned potential PET-MAD began 18 scans and 40 guesses with the bonds half made, tried tops in 64 further arrangements of the spectators, and refined the lowest. DFT tried 3 of its lowest paths, and a lower one may exist. Moves between sites, of the spectators too, are taken to be faster than the step.", "known_errors": ["Against 15 barriers of small molecules on Ru, Rh, Ir and NiAl, derived from measurements (three are those of functionals that match molecular beams, one of them RPBE), the mean absolute error was 0.41 eV (46% of the mean size) in rev-vdW-DF2, 0.50 (55%) in r²SCAN+rVV10, 0.35 (39%) in optB88-vdW and 0.16 (18%) in RPBE. On average rev-vdW-DF2 put the 7 from the gas 0.56 eV (77%) too low, the 5 splittings on the surface 0.29 eV (31%) too low and the 3 recombinations 0.28 eV (22%) too high. In rev-vdW-DF2, 29 differences between them of over 0.2 eV (0.87 on average) were 58% off, and 86% had the right sign. So rev-vdW-DF2 missed our pass mark (0.2 eV and 25%, with differences under 50% off and 85% right in sign). RPBE met it. Trends between faces are barely tested. No measured case had a halogen, a precursor or a large ligand, or was on Mo or a silicide.", "In all 26 whole reactions that were checked against tabulated enthalpies (of metal halides, carbonyls and RuO₄), all four methods put the way from the gaseous precursor to the film too far uphill, by a mean 1.6 to 1.9 eV a molecule (47% to 57% of the mean size). Their spread doesn't show this error, and how it's shared among the steps is unknown.", "That check is of clean faces. Among spectators only two values were checked, water's binding among O on Ru and CO's barrier to burning among O on Rh (with 0.44 of a layer, against the measured 0.5), and the mean absolute error was 0.18 eV (20% of the mean size) in rev-vdW-DF2, 0.33 (37%) in r²SCAN+rVV10, 0.18 (21%) in optB88-vdW and 0.27 (30%) in RPBE. These are too few for a pass.", "A lower arrangement may exist. A fragment that is no step's reactant has seldom had such a start.", "Of 161 random states and tops on covered faces, a search twice as long from another seed found one lower by over 0.1 eV for 29 (18%), by 1.12 eV at most, and only a higher one for 25. It found one for 1 of the 2 that had none.", "In 14 random cases with no spin in the narrower cells, VASP's r²SCAN+rVV10 gave the saddles' heights over their two ends within 0.008 eV of this program's on average (1.0% of their mean size), and 0.04 eV at worst."], "outcome": "The top is a saddle that was converged on DFT's forces, with a negative curvature along its mode. DFT relaxations from its two sides gave the structures before and after it. Those could stop at 0.05 eV/Å, so either may be a shelf and no true minimum.", "top_above_the_reactants_eV": {"covered": {"rev-vdW-DF2": 0.36, "r²SCAN+rVV10": 0.32, "optB88-vdW": 0.34, "RPBE": 0.22, "range": "0.14 eV, 45% of their mean size (0.04 eV without RPBE)"}, "clean": {"rev-vdW-DF2": 0.06, "r²SCAN+rVV10": 0.02, "optB88-vdW": 0.05, "RPBE": 0.04}}, "top_above_the_free_molecule_eV": {"covered": {"rev-vdW-DF2": -2.69, "r²SCAN+rVV10": -3.33, "optB88-vdW": -2.78, "RPBE": -1.05, "range": "2.28 eV, 93% of their mean size (0.64 eV without RPBE)", "signs": "agree"}, "clean": {"rev-vdW-DF2": -4.55, "r²SCAN+rVV10": -5.38, "optB88-vdW": -4.64, "RPBE": -2.94}}, "rise_of_the_top_from_the_clean_face_eV": {"rev-vdW-DF2": 1.86, "r²SCAN+rVV10": 2.04, "optB88-vdW": 1.86, "RPBE": 1.89, "range": "0.18 eV, 9% of their mean size (0.18 eV without RPBE)", "signs": "agree"}, "entrance": "PET-MAD pressed the molecule through the layer onto the slab and lifted it off in several ways, and DFT relaxed only the highest point of the lowest one or two, with the height of its centre held and springs that keep its bonds from stretching far, which can raise it. A point whose layer then moved by over 0.8 Å is passed over, so the easiest way in may be lower. It lay 2.1 Å from the slab, and at -1.10 eV against the free molecule in rev-vdW-DF2. So no clear barrier over the gas was seen, but the potential may hide one further in. In rev-vdW-DF2 it takes 0.7 eV/Å to hold it there, so it's on a steep slope, and the top lies elsewhere.", "rates": {"about": "By transition-state theory, at kT/h over the highest in free energy of the top and the two sides, with no tunnelling, diffusion or count of equivalent paths. Where two fragments meet, a constant is per site, and is to be multiplied by both coverages. The adsorbate's atoms vibrate harmonically on a rigid slab, with imaginary modes and those under 50 cm⁻¹ raised to that, which understates the entropy of what is loosely bound. They leave out the layer's own vibrations and the entropy of its arrangements. The products apart have no energy here, so no rise to them is counted.", "°C": [200, 300, 400], "forward": {"rev-vdW-DF2_zero_point_change_to_the_top_eV": -0.03, "rev-vdW-DF2_prefactor_over_the_top_at_300_°C_per_s": "1.6e+13", "log10_rate_constant_per_s": {"rev-vdW-DF2": [9.6, 10.3, 10.7], "r²SCAN+rVV10": [10.0, 10.6, 11.0], "optB88-vdW": [9.8, 10.4, 10.9], "RPBE": [11.1, 11.5, 11.8], "range": [1.5, 1.2, 1.1], "range_without_RPBE": [0.4, 0.3, 0.3]}}, "from_the_gas": {"about": "Of an ideal gas that is trapped at every collision, and then either leaves or takes this step, on 15 sites a nm². It assumes a free way to where the path begins, which may be a ready hole in the layer, so the real chance may be orders of magnitude lower.", "collisions_per_site_and_s_at_10_Pa": [5800.0, 5300.0, 4900.0], "log10_chance_per_collision_if_the_way_in_is_free": {"rev-vdW-DF2": [0.0, 0.0, 0.0], "r²SCAN+rVV10": [0.0, 0.0, 0.0], "optB88-vdW": [0.0, 0.0, 0.0], "RPBE": [0.0, 0.0, 0.0], "range": [0.0, 0.0, 0.0], "range_without_RPBE": [0.0, 0.0, 0.0]}}}, "in_rev-vdW-DF2": {"apart": {"RuOF4*": "Ru to 3 Ru; F to 1 Ru (×3); O to 2 Ru"}, "along_the_path": {"before": {"eV_against_the_top_on_the_structures_mesh": -0.21, "parting_Ru1–O6_Å": 2.14, "bonded": "Ru to 3 Ru; F to 1 Ru (×2); O to 3 Ru"}, "top": {"eV_against_the_top_on_the_structures_mesh": 0.0, "parting_Ru1–O6_Å": 2.59, "bonded": "Ru to 2 Ru; F to 1 Ru (×2); O to 3 Ru"}, "after": {"eV_against_the_top_on_the_structures_mesh": -0.22, "parting_Ru1–O6_Å": 3.08, "bonded": "Ru to 2 Ru; F to 1 Ru (×2); O to 3 Ru"}}, "at_the_top": {"bonds_to_the_slab_Å": {"Ru1–Ru(s)": [2.46, 2.81], "F3–Ru(s)": [2.19], "F5–Ru(s)": [2.21], "O6–Ru(s)": [1.98, 2.0, 2.03]}, "own_bonds_Å": {"Ru1–F2": 1.88, "Ru1–F3": 2.04, "Ru1–F4": 1.88, "Ru1–F5": 2.0}, "bader_charge_e": -1.61, "bader_charges_e": {"Ru1": 1.48, "F2": -0.54, "F3": -0.61, "F4": -0.52, "F5": -0.6, "O6": -0.83}, "work_function_eV": {"the_layer_alone": 5.26, "with_it": 6.3}, "moment_of_the_cell_μB": 0.67, "wavenumbers_cm-1": "95i 58 73 103 130 144 163 182 220 253 306 387 405 420 444 488 560 600", "to_the_nearest_spectators_Å": ["F2–H(l) 2.38", "F3–H(l) 2.42", "F5–H(l) 2.44"], "structure_Å": "Ru1 0.00 0.00 2.25; F2 0.93 1.52 2.84; F3 -1.72 1.10 2.16; F4 -0.96 -0.98 3.53; F5 1.72 -1.02 2.14; O6 -0.53 -2.30 1.16; Ru(s) -0.61 -0.70 -0.04; Ru(s) 0.72 1.56 0.02; Ru(s) -1.95 1.53 0.02; Ru(s) 2.12 -0.77 -0.01; Ru(s) -1.99 -3.12 0.03; Ru(s) 0.82 -3.13 -0.02; H(l) 2.16 2.37 0.98; H(l) -3.37 2.41 0.96; H(l) 3.57 0.09 1.02"}}, "run_times": ["a search for a fragment's layers with the learned potential PET-MAD (88 atoms): 776 s on 16 vCPUs (AMD EPYC).", "anneals by molecular dynamics, and relaxations with a learned potential, and not DFT (76 atoms): 118 s on one shared H100.", "relaxations with a learned potential, and not DFT (76 atoms): 1 s on one shared H100.", "rev-vdW-DF2 relaxation of a slab in our DFT code, 4 runs (76 atoms): 24 to 34 s each on 16 vCPUs (AMD EPYC).", "rev-vdW-DF2 single point on a slab in our DFT code, with a search for lower electronic states, 3 runs (76 to 82 atoms): 17 to 275 s each on 16 vCPUs (AMD EPYC).", "a search for a fragment's poses with the learned potential PET-MAD (70 atoms): 624 s on 16 vCPUs (AMD EPYC).", "a search for a step's saddles with the learned potential PET-MAD, 2 runs (70 to 82 atoms): 655 to 1,238 s each on 16 vCPUs (AMD EPYC, Intel Xeon).", "a search for a fragment's poses among spectators with the learned potential PET-MAD (82 atoms): 752 s on 16 vCPUs (Intel Xeon).", "rev-vdW-DF2 search for a saddle and its ends in our DFT code, with the learned potential PET-MAD choosing the steps (82 atoms): 1,925 s on 16 vCPUs (AMD EPYC).", "r²SCAN+rVV10 single point on a slab in our DFT code, with a search for lower electronic states, 2 runs (76 to 82 atoms): 101 to 497 s each on 16 vCPUs (AMD EPYC).", "optB88-vdW single point on a slab in our DFT code, with a search for lower electronic states, 2 runs (76 to 82 atoms): 32 to 267 s each on 16 vCPUs (AMD EPYC).", "RPBE single point on a slab in our DFT code, with a search for lower electronic states, 2 runs (76 to 82 atoms): 26 to 468 s each on 16 vCPUs (AMD EPYC, Intel Xeon).", "rev-vdW-DF2 force constants of an adsorbate by finite differences in our DFT code (82 atoms): 2,795 s on 16 vCPUs (Intel Xeon)."]}